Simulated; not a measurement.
{"formula": "BaAgAs", "space_group": "P6_3/mmc", "property": "point defect", "of": {"defect": "Ba vacancy"}, "method": {"name": "HSE06 supercell at one k-point, with the atoms held where r²SCAN+rVV10 left them after a search in PBEsol, and corrected for its size", "program": "VASP 6.6.1, with our DFT code for the band gap and the permittivities, and pydefect 0.10.1 for the correction"}, "notes": ["Charges from +2 to −2 were calculated, in a supercell of 48 atoms whose images lie 12.0 Å apart. There, at one mean-value k-point, away from Γ, VASP relaxed seven defect structures with PBEsol, and then, with r²SCAN+rVV10, the best at each charge that the defect held. A relaxation stops, often at its first step in the second functional, once it is predicted to gain under 4 meV more in the first or 8 meV in the second, and that gain is counted. One that runs out of steps may have up to 50 meV left. The size correction (after Kumagai and Oba) uses a static permittivity of 20 to 22 by axis, from our DFT code's perturbation theory with r²SCAN. That functional gives this crystal a direct gap of only 0.41 eV, so the permittivity is a rough one, from a coarse k-mesh that avoids the points of high symmetry.", "At a charge of 0 or above, the vacancy's holes can bond the anions around it in many ways. So further starting structures brought those anions together, or moved one towards the empty site. The most promising new structures, if any, were also relaxed in r²SCAN+rVV10, and count where it finds them clearly lower. A still lower one isn't ruled out.", "A shallow level's depth isn't the hybrid's own, since the model takes its mass and permittivity from the study in r²SCAN."], "caution": "Some of these results are doubtful; see the notes after them.", "structure": {"cell": {"a": 4.607, "c": 8.91}, "sites": [["Ba", "2a", 0, 0, 0], ["Ag", "2c", "1/3", "2/3", 0.25], ["As", "2d", "1/3", "2/3", 0.75]], "relaxed_in": "r²SCAN+rVV10", "starting_structure": "a measured one from the Crystallography Open Database"}, "values": {"host_band_gap_eV": 0.69, "stable_charges": [0, -1, -2], "transition_levels": [{"charges": "0/-1", "above_valence_band_eV": 0.0, "below_conduction_band_eV": 0.69, "kind": "shallow acceptor"}, {"charges": "-1/-2", "above_valence_band_eV": 0.02, "below_conduction_band_eV": 0.67, "kind": "shallow acceptor"}]}, "ground_state": {"method": "r²SCAN+rVV10", "program": "our DFT code", "energy_above_hull_meV_per_atom": 0, "magnetic_order": "none"}, "notes_on_the_results": {"notes": ["VASP then ran HSE06 on two of the defect's structures and on the perfect cell, with the atoms held. Those are the states that were stable in r²SCAN or might become so, and the hybrid hasn't tested any other charge. The valence-band top is the perfect cell's highest level, moved by r²SCAN's step from its k-point to the true top, and the gap of 0.7 eV is HSE06's by our DFT code.", "As the Fermi level rises through the gap, the defect's charge goes from 0 to −1, then −2. (0/−1) is shallow: no deeper state of its hole was found, and a hydrogen-like model with a calculated band mass of 0.18 free-electron masses binds it by under 0.01 eV. (−1/−2) is shallow: no deeper state of its hole was found, and a hydrogen-like model with a calculated band mass of 0.18 free-electron masses binds it by roughly 0.022 eV. No positive state was found to be stable in the gap.", "Counting from the valence-band top, the study from r²SCAN+rVV10's energies, in the same gap, has (0/−1) shallow, under 0.01 eV from the valence-band top by a hydrogen-like model; (−1/−2) shallow, about 0.022 eV from the valence-band top by a hydrogen-like model.", "At a charge of −2, its 6 nearest Ag (at first 3.47 Å away) move about 0.1 Å inwards, and its 6 nearest As (at first 3.47 Å away) move about 0.1 Å outwards.", "In HSE06 some of the charge is in a band at a charge of −1, so that state is left out.", "These further numbers aren't settled. A state at a charge of −1 isn't counted, since some of the charge is in a band. If it is counted, then by HSE06's own states, at −1 and −2, (−1/−2) lies 0.15 eV inside the valence band. The energy of so spread a hole depends on the cell. At its one k-point, the perfect crystal's highest filled level lies 0.51 eV below the valence-band top, and the hole gains up to 0.10 eV by exchange with itself.", "The remaining notes are on the crystal's structure and ground state.", "In r²SCAN+rVV10, a gap as narrow as this crystal's is often half the real one, or less."], "on_the_method": {"known_error": "This sort of defect wasn't checked systematically, but donors' levels deeper than 0.1 eV were 0.3 eV from measured ones on average, and anion vacancies' 0.5 eV."}}, "run_times": {"this_property": ["Our DFT code, r²SCAN single point, 2 runs (6 atoms): 6 s (75 k-points) and 8 s (320 k-points) on 4 vCPUs (AMD EPYC).", "Our DFT code, r²SCAN single point with band energies, 2 runs (6 atoms, 196 k-points): 8 s (bands at 3 k-points) and 19 s (bands at 76 k-points) on 4 vCPUs (AMD EPYC).", "Our DFT code, HSE06 single point (6 atoms, 108 k-points): 23 s on 16 vCPUs (Intel Xeon).", "Our DFT code, r²SCAN single point with band energies (6 atoms, 196 k-points, bands at 4 k-points): 10 s on 4 vCPUs (Intel Xeon).", "Our DFT code, r²SCAN DFPT permittivity and Born charges with their ground state (6 atoms, 75 k-points): 5.0 min on 4 vCPUs (Intel Xeon).", "Our DFT code, r²SCAN DFPT Γ-point phonons with their ground state (6 atoms, 75 k-points): 16 min on 4 vCPUs (Intel Xeon).", "pydefect, finite-size charge corrections, 7 runs: 2 to 3 s each on 4 vCPUs (AMD EPYC), summing to 16 s.", "Its runs, timed or not, include those on the perfect crystal, and the semilocal search for the defect's structures."]}}